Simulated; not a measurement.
{"formula": "Mg3AuIn", "space_group": "C2/m", "property": "Bader charges", "method": {"name": "r²SCAN, with Bader's analysis of the density", "program": "our DFT code", "known_error": "In our tests on over 100 crystals, our DFT code's and VASP's mean charges of an element differed by 0.01 e in the median, and by about 0.3 e at most, in perchlorates, where our DFT code's match a calculation with all the electrons."}, "notes": ["Sites are numbered by element in the order of the structure's list, and are given only where an element's atoms differ by 0.05 e or more.", "A Bader charge is not an oxidation state: in a salt it's usually smaller, and in an alloy it also counts how the atoms share the space.", "Our own script averages the atoms' charges, and gives any maximum of the density on a bond between two like atoms of a non-metal or metalloid to those atoms.", "Electrons between the atoms, as in an electride, count as an atom's unless the density has a maximum there.", "The values leave out spin–orbit coupling."], "values": {"mean_charges_e": {"Mg": 1.45, "Au": -2.52, "In": -1.82}, "charges_of_unlike_sites_e": {"Mg1": 1.47, "Mg2": 1.47, "Mg3": 1.41}, "mean_basin_volumes_Å3": {"Mg": 8.2, "Au": 39.4, "In": 43.7}}, "structure": {"cell": {"a": 10.504, "b": 4.634, "c": 8.848, "beta": 89.75}, "sites": [["Mg", "4i", 0.0972, 0, 0.1479], ["Mg", "4i", 0.1259, 0, 0.5967], ["Mg", "4i", 0.3947, 0, 0.1351], ["Au", "4i", 0.2349, 0, 0.8824], ["In", "4i", 0.408, 0, 0.6272]], "relaxed_in": "r²SCAN", "starting_structure": "a calculated one from the Alexandria database"}, "ground_state": {"method": "r²SCAN", "program": "our DFT code", "energy_above_hull_meV_per_atom": 64, "magnetic_order": "none"}, "run_times": {"this_property": ["Our DFT code, r²SCAN single point with Bader charges (10 atoms, 432 k-points): 12 s on 16 vCPUs (AMD EPYC)."]}}